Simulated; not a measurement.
{"formula": "VWN", "space_group": "P4/nmm", "property": "orbital make-up of the electronic states", "method": {"name": "r²SCAN, with Löwdin's projections of the states", "program": "our DFT code", "known_error": "In our tests on 61 crystals, our DFT code and VASP agreed within 0.05 eV on a centre and 1 point on a share nine times in ten, but another choice of orbitals often changes a share by 10 to 60% of itself, and typically moves a centre by 0.1 eV, or by 0.3 for an early metal's d and 0.7 for a metal's p."}, "notes": ["Our DFT code projects the states on free atoms' orbitals, made orthogonal by Löwdin's method, and our own script averages over energy, so counts and shares are approximate.", "A shell's centre is the mean energy of the middle 80% of its filled states, over all its element's atoms, and its marks are the means around their 10% and 90% points. Its count includes its share of the bonds, so a formally empty shell has one too.", "What a shell has below the lowest energy that is counted, as in the 2s bands of N, O and F, is left out, so its count can be short.", "Energies are from the Fermi level, and states are counted down to −12 eV. A shell may have gaps between its marks, so its centre is a mean and needn't be a level. Weight in a distant band can pull a mark far out, and the centre too.", "Densities of states are of both spins, and are converged to about 5%, except beside narrow peaks and in dips. Those at the Fermi level are averaged over about 0.1 eV, so beside a steep edge they take in its tail.", "The rest of the states lies in shells that aren't named, such as most elements' outer s, or in no orbital, as between the atoms. Most metals' empty p shells aren't projected on, so their neighbours' counts and shares take in part of that weight.", "These states are calculated without spin–orbit coupling, which would split W 5d."], "values": {"filled_shells": {"V 3d": {"electrons_per_atom": 3.6, "centre_eV": -2.82, "lower_mark_eV": -6.6, "upper_mark_eV": -0.4}, "W 5d": {"electrons_per_atom": 4.8, "centre_eV": -2.69, "lower_mark_eV": -5.6, "upper_mark_eV": -0.6}, "N 2p": {"electrons_per_atom": 4.1, "centre_eV": -5.71, "lower_mark_eV": -7.6, "upper_mark_eV": -2.9}}, "states_at_the_fermi_level_per_eV_per_atom": 0.41, "mean_states_per_eV_per_atom_in_ranges_from_the_fermi_level": {"−1.5 to 0 eV": 0.74, "−0.3 to 0 eV": 0.41, "0 to 0.3 eV": 0.34, "0 to 1.5 eV": 0.64}, "shares_at_the_fermi_level_percent": {"V 3d": 53, "W 5d": 40, "N 2p": 5, "the rest": 2}, "states_at_the_fermi_level_per_eV_per_atom_of_its_element": {"V 3d": 0.64, "W 5d": 0.48, "N 2p": 0.065}}, "structure": {"origin_choice": 2, "cell": {"a": 2.899, "c": 7.923}, "sites": [["V", "2c", 0.25, 0.25, 0.1472], ["W", "2c", 0.25, 0.25, 0.6193], ["N", "2c", 0.25, 0.25, 0.8789]], "relaxed_in": "r²SCAN", "starting_structure": "a calculated one from the Alexandria database"}, "ground_state": {"method": "r²SCAN", "program": "our DFT code", "energy_above_hull_meV_per_atom": 192, "magnetic_order": "none"}, "notes_on_the_results": {"notes": ["Within 1.5 eV of the Fermi level the density of states, per eV and atom and averaged over about 0.1 eV, is highest (1.26) at −0.65 eV. It stays above half of that from −1.03 to −0.33 eV. Within 1.5 eV of the Fermi level it is lowest (0.30) at +0.20 eV."]}, "run_times": {"this_property": ["Our DFT code, r²SCAN single point with density of states (6 atoms, 720 k-points, 4,761-point k-mesh for the density of states): 28 s on 4 vCPUs (Intel Xeon)."]}}